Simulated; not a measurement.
{"formula": "Au8ZnAl2", "space_group": "P-1", "property": "band gap", "method": {"name": "HSE06, without phonons or spin–orbit coupling", "program": "dft", "known_error": "In our tests HSE06 closed several narrow gaps, of up to 0.3 eV, and an optical one of 0.75 eV. A zero can also be false where the real crystal has a lower symmetry."}, "values": {"band_gap_eV": 0.0, "band_gap_with_spin_orbit_eV": null}, "structure": {"cell": {"a": 4.827, "b": 5.985, "c": 7.423, "alpha": 109.05, "beta": 107.32, "gamma": 96.23}, "sites": [["Au", "2i", 0.1764, 0.9575, 0.374], ["Au", "2i", 0.216, 0.4448, 0.3364], ["Au", "2i", 0.2921, 0.648, 0.038], ["Au", "2i", 0.3689, 0.8609, 0.7596], ["Zn", "1a", 0, 0, 0], ["Al", "2i", 0.2684, 0.3717, 0.6776]], "relaxed_in": "r²SCAN", "starting_structure": "a calculated one from the Alexandria database"}, "ground_state": {"method": "r²SCAN", "program": "dft", "energy_above_hull_meV_per_atom": 8, "band_gap_eV": 0.0, "band_gap_with_spin_orbit_eV": 0.0, "magnetic_order": "none"}, "notes_on_the_results": {"notes": ["HSE06 with spin–orbit coupling wasn't run, since so plain a metal would have no gap with it either."]}, "run_times": {"this_property": ["HSE06 single point with band energies (11 atoms, 96 k-points, bands at 11 k-points): 25 s on 16 vCPUs (AMD EPYC)."]}}